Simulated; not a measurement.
{"formula": "V2PdGa", "space_group": "P4/mmm", "property": "magnetic ground state among collinear orders", "method": {"name": "r²SCAN", "program": "dft", "known_error": "On metals of V to Ni other than oxides and halides in our tests, it told rightly whether a magnet has a net moment or is an antiferromagnet in 82 of 96, made strong magnets' net moments 14% too large on average, and gave moments to 13 of 22 that have no magnetic order. Its competing phases and elements may have used any of our builds. Put on one zero, their energies agreed within 0.13 meV per atom in nine of ten, but about one magnetic run in fifty ended in another state."}, "notes": ["The moments are spins alone, and a site's is that within a sphere whose radius is about 0.4 of its atom's shortest bond.", "Plain r²SCAN's moments in the antiferromagnetic metals that we tested were about right where the measured ones are large, but 1 to 2 μB too high where those are about 2 μB or less. Plain r²SCAN also gives moments, small or large, to many metals that have no magnetic order."], "caution": "Some of these results are doubtful; see the notes after them.", "values": {"magnetic_order": "antiferromagnetic", "kind_of_order_is_decided_in_this_method": true, "net_moment_μB_per_formula_unit": 0.0, "site_moments_μB": {"V": [1.44, -1.44]}, "list_of_orders": [{"order": "the ground state's order (spins opposed in all of the V–V pairs at 2.56 Å and all at 4.22 Å)", "energy_meV_per_magnetic_atom": -122}, {"order": "spins opposed in all of the V–V pairs at 2.56 Å and half at 4.22 Å", "energy_meV_per_magnetic_atom": -120}, {"order": "spins opposed in all of the V–V pairs at 2.56 Å and none at 4.22 Å", "energy_meV_per_magnetic_atom": -115}, {"order": "spins opposed in half of the V–V pairs at 2.56 Å and none at 4.22 Å (1.0 μB on V)", "energy_meV_per_magnetic_atom": -24}, {"order": "parallel spins (0.1 μB on V)", "energy_meV_per_magnetic_atom": 0}]}, "structure": {"cell": {"a": 3.654, "c": 4.26}, "sites": [["V", "2e", 0, 0.5, 0.5], ["Pd", "1a", 0, 0, 0], ["Ga", "1c", 0.5, 0.5, 0]], "relaxed_in": "r²SCAN", "starting_structure": "a calculated one from the Alexandria database"}, "ground_state": {"method": "r²SCAN", "program": "dft", "energy_above_hull_meV_per_atom": 28}, "notes_on_the_results": {"notes": ["By their coarse meshes of k-points, the list's energies can be several meV off.", "Spins are opposed in all of the V–V pairs at 2.58 Å and in none at 3.65 Å.", "This is the lowest state found from nine collinear starts. The list's distances and energies, per V, are from rougher runs with fewer k-points, on the structure relaxed from parallel spins. With the two compared states relaxed and with the full k-points, this state lies 137 meV per V below the state without moments. The list leaves out further states, from −16.5 up."]}}